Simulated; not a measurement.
{"formula": "BaWF7", "space_group": "P2_1/m", "property": "electric field gradients and quadrupole couplings", "method": {"name": "r²SCAN+U (U = 3 eV on W)", "program": "dft", "known_error": "In our tests on 74 crystals, none a known magnet or with a U, 83 quadrupole couplings lay typically 10% from the measured ones, but small ones can be far off, and in four salts with nearly degenerate d orbitals Fe's Mössbauer splittings were mostly 1.6 to 3 times too large."}, "notes": ["The gradients are for atoms at rest. Vzz is the tensor's principal value of largest size. A coupling is the size of eQVzz/h, for the isotope's tabulated quadrupole moment Q (Stone, IAEA, INDC(NDS)-0833, 2021). A site's number counts its element's sites in the structure's order.", "Spin–orbit coupling is left out, which can move the gradients at and beside W. In our tests it moved some heavy elements' by next to nothing, and Bi's in Bi₂Se₃ by over half.", "We haven't compared a gradient at W with measurement, so the known error doesn't cover it.", "The gradients are those of the magnetic state, whose order, uneven filling of the orbitals or slight distortion can give a site a gradient or an asymmetry that the structure's symmetry forbids. Where it makes a site's atoms differ, the largest is given. An NQR line leaves out the hyperfine field of that order, which would split it.", "The remaining notes are on the crystal's structure and ground state.", "The gap in r²SCAN+U may be too narrow, but a U on Mo or W can also open a gap in a crystal that is really a metal.", "The magnetic orders were compared without spin–orbit coupling, which is strong on W, and can change which is lowest.", "r²SCAN+U can choose the wrong magnetic order, or give one to a crystal that really has none.", "A U can give moments to a compound with one d electron that really has none, as it does the metal SrVO₃, and VO₂, whose ions really pair."], "caution": "Some of these results are doubtful; see the notes after them.", "structure": {"cell": {"a": 5.029, "b": 7.491, "c": 6.912, "beta": 94.13}, "sites": [["Ba", "2e", 0.0339, 0.25, 0.2986], ["W", "2e", 0.4561, 0.25, 0.7751], ["F", "2e", 0.1499, 0.25, 0.9326], ["F", "2e", 0.5799, 0.25, 0.5104], ["F", "2e", 0.6128, 0.25, 0.0441], ["F", "4f", 0.2013, 0.0799, 0.6434], ["F", "4f", 0.321, 0.5421, 0.2064]], "relaxed_in": "r²SCAN+U (U = 3 eV on W)", "starting_structure": "a guess, made by putting other elements into another crystal's structure, and relaxing or resizing it with learned potentials"}, "values": {"sites": {"Ba": {"Vzz_1e21_V_per_m2": -3.25, "asymmetry": 0.84, "Vzz_axis": "along c", "isotope": "137Ba", "quadrupole_coupling_size_MHz": 18.5, "highest_NQR_line_MHz": 10.3}, "W": {"Vzz_1e21_V_per_m2": 39.6, "asymmetry": 0.08}, "F1": {"Vzz_1e21_V_per_m2": 13.3, "asymmetry": 0.01}, "F2": {"Vzz_1e21_V_per_m2": 11.5, "asymmetry": 0.61}, "F3": {"Vzz_1e21_V_per_m2": 13.4, "asymmetry": 0.23}, "F4": {"Vzz_1e21_V_per_m2": 10.3, "asymmetry": 0.59}, "F5": {"Vzz_1e21_V_per_m2": 11.2, "asymmetry": 0.65}}}, "ground_state": {"method": "r²SCAN+U", "program": "dft", "energy_above_hull_meV_per_atom": 0, "magnetic_order": "ferromagnetic", "kind_of_order_is_decided_in_this_method": false}, "notes_on_the_results": {"notes": ["Where the asymmetry is near 1, Vzz's sign and axis say little.", "The remaining notes are on the crystal's structure and ground state.", "Learned potentials relaxed some other structures of this formula and put them higher, and DFT didn't calculate them, so one may still be lower.", "The magnetic order is undecided, since the lowest states are too close to rank with confidence.", "The gap depends on the order: in r²SCAN+U and on the same k-points, another state, with opposed spins and no net moment, has a gap that is 0.07 eV wider.", "The electrons with a U may settle in several states, and this is the lowest that a search found in this cell."]}, "run_times": {"this_property": ["r²SCAN+U single point with electric field gradients (18 atoms, 160 k-points, spin-polarised): 26 s on 16 vCPUs (AMD EPYC)."]}}